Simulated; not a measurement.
{"material": "amorphous Ge₂₃In₁₅Te₆₂", "nominal_atomic_percent": {"Ge": 23.0, "In": 15.0, "Te": 62.0}, "how_its_cells_were_made": "A learned potential (a NEP) cooled 6 melts of about 101 atoms (starting temperature 1200 K) at 0.7 K/ps, under 0.3 GPa, and another, PET-MAD, annealed them. VASP, in r²SCAN+rVV10 without spin, then relaxed each glass's atoms and volume at 0 K. The melts were cooled under a load, which was chosen to bring six trial glasses near their measured densities. So fast a quench leaves more disorder than a real glass has, and the composition may really crystallise or unmix.", "remarks": ["Some of these results are doubtful; see the notes after them."], "cells": 5, "density": {"method": "The volume that VASP's r²SCAN+rVV10 gave after the learned potential's quench.", "known_error": "It was about 4% under the measured density in 32 chalcogenide glasses and films.", "g_per_cm3": 5.58}, "thermal_conductivity": {"method": "Calculated by the harmonic theory of Allen and Feldman, in r²SCAN+rVV10 without spin, by our plane-wave PAW DFT code. That relaxed each cell's atoms again at its volume, to 0.003 eV/Å, and found its force constants by perturbation theory, at 300 eV and Γ. They were interpolated to 4×4×4 wavevectors, with the long-ranged forces of the Born charges. Those forces are left out in cell 3, where the filled and empty levels at that k-point, which may be a defect's, lie within 0.5 eV, and the levels there are smeared by 0.05 eV. A mode's diffusivity sums its couplings to the others by the heat flux, and we gave that sum's delta function a Gaussian's standard deviation of 0.28 to 0.31 meV, which is four spacings of the lower half of the modes. The modes have Bose–Einstein statistics, and the structure is frozen at every temperature. Anharmonicity, the long free paths of sound waves, any electrons' heat and a film's interfaces are left out.", "known_error": "It usually reads low, and it failed its check on changes. For about 35 chalcogenide glasses and films at room temperature, it gave a median of about 0.75 of the measured value, and 0.6 to 1.15 for eight in ten. Most bulk selenides read about 0.7, as did Ge₂Sb₂Te₅, the best-measured film, while one laboratory's films and two Te-rich glasses mostly read high. It followed the changes among bulk Ge–Ga–Se glasses, but among like tellurides it did worse than assuming none. Other temperatures are unchecked, and many such glasses soften or crystallise below 600 K.", "numerical_tests": "In tests on about ten chalcogenide cells, another k-point moved the value at 300 K by up to 4%, and the recommended 500 eV by about 1% at most. Leaving out the Born charges' forces lowered it by 2 to 6%. VASP's force constants, with our own sum, gave 7% more in one cell. Twice the atoms moved GeSe₂'s by −1 ± 3%.", "at_300_k_w_per_m_k": 0.14, "its_standard_error_over_the_cells": 0.0004, "by_cell_at_300_k_w_per_m_k": {"1": 0.14, "2": 0.141, "3": 0.139, "4": 0.139, "5": 0.14}, "thermal_diffusivity_at_300_k_mm2_per_s": 0.117, "by_temperature_w_per_m_k": {"100 K": 0.131, "150 K": 0.136, "200 K": 0.138, "250 K": 0.139, "300 K": 0.14, "400 K": 0.14, "500 K": 0.141, "600 K": 0.141}}, "minimum_thermal_conductivity": {"method": "Cahill and Pohl's formula, for comparison, with the speeds of sound from Voigt's averages of VASP's r²SCAN+rVV10 elastic constants. For those a learned potential proposed how the ions follow a strain.", "known_error": "It reads high. For about 35 chalcogenides, the value at 300 K was a median 1.3 times the measured one, and 1.1 to 2.1 for eight in ten. Such cells' Young's moduli average about 14% under the measured ones, so the speeds are probably a little low.", "longitudinal_and_transverse_speeds_km_per_s": [2.41, 1.32], "at_300_k_w_per_m_k": 0.27, "at_high_temperature_w_per_m_k": 0.27}, "thermodynamics": {"method": "Our harmonic sums over the same r²SCAN+rVV10 modes of our DFT code, at constant volume.", "known_error": "They weren't checked against measurements. They leave out anharmonicity, expansion, the glass transition and the configurational entropy.", "heat_capacity_j_per_g_k": {"100 K": 0.178, "150 K": 0.199, "200 K": 0.208, "250 K": 0.212, "300 K": 0.215, "400 K": 0.217, "500 K": 0.218, "600 K": 0.219}, "vibrational_entropy_at_300_k_j_per_k_and_mole_of_atoms": 47.5, "zero_point_energy_mev_per_atom": 19.6}, "vibrations": {"method": "Our sums over the same harmonic r²SCAN+rVV10 modes and Allen–Feldman diffusivities of our DFT code, with the cells pooled. A participation ratio is 1 where all atoms share a mode's energy equally.", "known_error": "They weren't checked against measurements. In four cells of various glasses, VASP's wavenumbers agreed within about 5 cm⁻¹ (root mean square). So small a cell describes the lowest band poorly, and overstates a localised mode's participation ratio.", "columns": ["per cent of the modes", "their mean diffusivity in mm²/s", "per cent of the conductivity at 300 K", "their mean participation ratio at Γ", "per cent of the infrared intensity at Γ, by the Born charges of cells 1, 2, 4 and 5"], "by_wavenumber_per_cm": {"0 to 20": [2.6, 0.536, 12.1, 0.38, 0.5], "20 to 40": [11.9, 0.266, 27.7, 0.48, 4.2], "40 to 60": [16.5, 0.189, 27.3, 0.49, 7.8], "60 to 80": [13.9, 0.13, 15.7, 0.45, 7.7], "80 to 100": [8.1, 0.077, 5.4, 0.29, 8.0], "100 to 120": [7.6, 0.048, 3.1, 0.21, 10.3], "120 to 140": [8.5, 0.039, 2.8, 0.21, 11.4], "140 to 160": [8.4, 0.035, 2.5, 0.18, 17.0], "160 to 180": [9.3, 0.03, 2.4, 0.16, 15.9], "180 to 200": [4.3, 0.012, 0.4, 0.07, 5.4], "200 to 220": [4.2, 0.009, 0.3, 0.05, 6.1], "220 to 240": [3.6, 0.007, 0.2, 0.04, 4.9], "240 to 260": [0.9, 0.001, 0.0, 0.03, 0.7], "260 to 280": [0.3, 0.0, 0.0, 0.02, 0.1]}}, "dielectric_response": {"method": "Perturbation theory in r²SCAN+rVV10 by our DFT code, on one shifted k-point, with the ions' part from the harmonic modes at Γ. One soft mode can dominate that part in a cell, so these are medians over cells 1, 2, 4 and 5.", "known_error": "These weren't checked against measurements, and defect levels in a quenched cell's gap can inflate them. In 99 chalcogenide cells the electronic constant was a median 6% above that of a method in VASP, and the static one 9%. In cells 1, 2, 4 and 5, the program warned that the k-points may be too few for this response.", "electronic_dielectric_constant": 14.8, "static_dielectric_constant": 28.5, "mean_born_charges_e": {"Ge": 2.16, "In": 2.96, "Te": -1.51}}, "notes_on_the_results": {"remarks": ["1 of the 6 melts ended with crystallites or stacked layers, and is left out."]}, "run_times": ["r²SCAN+rVV10 relaxation, perturbation theory with a field and Allen–Feldman sums in our DFT code, 4 runs (98 to 105 atoms): 1,157 to 3,738 s each on 16 vCPUs (AMD EPYC).", "r²SCAN+rVV10 relaxation, perturbation theory and Allen–Feldman sums in our DFT code (102 atoms): 3,143 s on 16 vCPUs (AMD EPYC)."]}